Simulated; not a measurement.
{"formula": "LaRh4B", "space_group": "P6/mmm", "property": "relaxed structure and formation energy", "method": {"name": "r²SCAN", "program": "dft", "known_error": "On alloys and other crystals with few anions or none in our tests, it missed measured formation enthalpies by 0.05 eV per atom and volumes by 1.5% on average. Its competing phases and elements may have used any of our builds. Put on one zero, their energies agreed within 0.13 meV per atom in nine of ten, but about one magnetic run in fifty ended in another state."}, "notes": ["A learned potential took the relaxation's first steps, and DFT finished it. No distortion of lower symmetry was looked for, except any that an order of spins or orbitals brings, so the crystal may be unstable against one.", "The hull is built from a list of measured and predicted phases of these elements, in the same method. Most of those were relaxed by a learned potential and then loosely by DFT, which in a few left the potential's cell as it was.", "In our tests the cohesive energies of 22 transition metals missed by 0.4 eV per atom on average, and a compound carries its elements' errors in proportion.", "The states at the Fermi level are averaged over about 0.1 eV.", "A label such as La1 counts that element's sites, in the structure's order.", "The formation energy is relative to double hcp La, fcc Rh and α-rhombohedral B.", "Our list of phases has no other structure of this formula, so none was compared."], "values": {"formation_energy_eV_per_atom": -0.566, "energy_above_hull_meV_per_atom": 45, "cohesive_energy_eV_per_atom": 5.88, "band_gap_eV": 0.0, "states_at_fermi_level_per_eV_per_atom": 0.99, "unenhanced_sommerfeld_coefficient_mJ_per_K2_per_mol_of_atoms": 2.34, "density_g_per_cm3": 9.95, "volume_Å3_per_atom": 15.62, "magnetic_order": "none", "dimensions_of_bonding": 3, "is_polar": false, "nearest_neighbours_Å": {"Rh–B": 2.17, "Rh–Rh": 2.7, "La–Rh": 3.09}, "neighbours": {"La1": "18 Rh (6 at 3.12 and 12 at 3.48 Å) and 2 La at 3.70 Å", "La2": "12 Rh at 3.09 Å, 6 B at 3.12 Å and 2 La at 3.70 Å", "Rh1": "9 Rh (6 at 2.70 and 3 at 3.12 Å) and 3 La at 3.12 Å", "Rh2": "2 B at 2.17 Å (92° apart), 7 Rh (6 at 2.70 and 1 at 3.00 Å) and 4 La (2 at 3.09 and 2 at 3.48 Å)", "B": "6 Rh at 2.17 Å and 3 La at 3.12 Å [BRh₆La₃ tricapped trigonal prism]"}, "lowest_mixture_of_other_formulas": [{"formula": "LaRh3B", "space_group": "Pm-3m", "share_of_atoms": 0.833, "formation_energy_eV_per_atom": -0.733, "structure_is_from": "the Materials Project"}, {"formula": "Rh", "share_of_atoms": 0.167}], "energy_above_that_mixture_meV_per_atom": 45}, "structure": {"cell": {"a": 5.409, "c": 7.398}, "sites": [["La", "1a", 0, 0, 0], ["La", "1b", 0, 0, 0.5], ["Rh", "2c", "1/3", "2/3", 0], ["Rh", "6i", 0.5, 0, 0.2971], ["B", "2d", "1/3", "2/3", 0.5]], "relaxed_in": "r²SCAN", "before_relaxation": {"source": "a calculated one from the Alexandria database", "space_group": "P6/mmm", "cell": {"a": 5.43, "c": 7.506}, "sites": [["La", "1a", 0, 0, 0], ["La", "1b", 0, 0, 0.5], ["Rh", "2c", "1/3", "2/3", 0], ["Rh", "6i", 0.5, 0, 0.2976], ["B", "2d", "1/3", "2/3", 0.5]]}}, "notes_on_the_results": {"notes": ["No lower state came from starting with parallel or opposed spins."]}, "run_times": {"relaxation_and_ground_state": ["The learned potential PET-MAD, first guess at the structure, which DFT may not use (12 atoms): 10 s on 4 vCPUs (Intel Xeon).", "r²SCAN single point, 15 runs (12 atoms): from 9 s (245 k-points, light settings) to 23 s (245 k-points, spin-polarised, light settings) on 4 vCPUs, summing to 4.3 min.", "r²SCAN single point, 5 runs (spin-polarised, light settings): from 14 s (12 atoms, 245 k-points) to 30 s (24 atoms, 144 k-points) on 16 vCPUs, summing to 1.7 min.", "r²SCAN relaxation, 2 runs (12 atoms): 7 s (245 k-points, 5 steps) and 12 s (567 k-points, 4 steps) on 16 vCPUs (AMD EPYC).", "r²SCAN single point with band energies (12 atoms, 384 k-points, bands at 109 k-points): 24 s on 16 vCPUs (Intel Xeon).", "Together these used 56 vCPU-minutes."]}}